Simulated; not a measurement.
{"formula": "FeNiSb4", "space_group": "P2/m", "property": "magnetic moments under pressure", "method": {"name": "r²SCAN, from cells of slightly less and more volume with the shape and atoms relaxed, at 0 K", "program": "dft", "known_error": "In our tests of r²SCAN on three strongly magnetic metals, the net moment's fall with pressure was within 12% of the measured one in two of them, but three times too small in YFe₂, and in 29 crystals whose d ln m/d ln V was 1 or more, another meta-GGA found no magnetic order in half, and typically differed by a factor of two in the rest."}, "notes": ["The values leave out spin–orbit coupling.", "The remaining notes are on the crystal's structure and ground state.", "r²SCAN puts the magnetic metals Cr, Fe and Co too low in energy beside many of their compounds, so one that has been made can seem unstable, most of all where that element is among its competing phases.", "r²SCAN can give a metal moments that are too large, or that the real one lacks, and can choose the wrong order."], "structure": {"cell": {"a": 5.536, "b": 3.51, "c": 6.425, "beta": 90.32}, "sites": [["Fe", "1a", 0, 0, 0], ["Ni", "1h", 0.5, 0.5, 0.5], ["Sb", "2m", 0.2002, 0, 0.3573], ["Sb", "2n", 0.2979, 0.5, 0.859]], "relaxed_in": "r²SCAN", "starting_structure": "a calculated one from the Materials Project"}, "values": {"log_moment_slope_with_log_volume": 5.03, "hydrostatic_bulk_modulus_GPa": 72.6}, "ground_state": {"method": "r²SCAN", "program": "dft", "energy_above_hull_meV_per_atom": 41, "magnetic_order": "antiferromagnetic"}, "notes_on_the_results": {"notes": ["With 2% less and more volume (steps of 0.02 in ln V), and the shape and atoms relaxed, in the same magnetic order, the pressure changes by +1.44 and −1.47 GPa, which is a bulk modulus of 72.6 GPa. Each 1% of volume changes a by −0.19%, b by 0.98% and c by 0.21%, and the angles too.", "The integral of the spin density's size, which is 0.31 μB per atom, changes by −11.01% when squeezed and by +9.11% when stretched, so d ln m/d ln V is 5.03."]}, "run_times": {"this_property": ["r²SCAN relaxation in a fixed cell, 9 runs (12 atoms, 336 k-points, spin-polarised): from 46 s (3 steps) to 3.3 min (4 steps) on 16 vCPUs, summing to 18 min."]}}